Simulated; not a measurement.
{"formula": "Hf7ZrO16", "space_group": "P1", "property": "point defect", "of": {"defect": "interstitial Hf"}, "method": {"name": "DD-RSH-CAM supercell at one k-point, with the atoms held where r²SCAN left them after a search in PBEsol, and corrected for its size", "program": "VASP 6.6.1, with our DFT code for the band gap and the permittivities, and pydefect 0.10.1 for the correction", "known_error": "This sort of defect wasn't checked systematically, but donors' levels deeper than 0.1 eV were 0.4 eV from measured ones on average, and anion vacancies' 0.2 eV."}, "notes": ["Charges from +4 to 0 were calculated, in a supercell of 96 atoms whose images lie 10.1 Å apart. There, at one mean-value k-point, away from Γ, VASP relaxed eleven defect structures with PBEsol, and then, with r²SCAN, the best at each charge that the defect held. A relaxation stops, often at its first step in the second functional, once it is predicted to gain under 4 meV more in the first or 8 meV in the second, and that gain is counted. One that runs out of steps may have up to 50 meV left. The size correction (after Kumagai and Oba) uses a static permittivity of 20 to 24 by axis.", "Each charge's spin was chosen in PBEsol, at a k-point that splits degenerate levels, so a higher one may be the true one. Only its likeliest places were calculated, so a lower one may have been missed. Only the nearest neighbours are listed, so longer bonds may be left out.", "The remaining notes are on the crystal's structure and ground state.", "The gap in r²SCAN is typically 20 to 30% too narrow, by our tests."], "caution": "Some of these results are doubtful; see the notes after them.", "values": {"host_band_gap_eV": 6.95, "stable_charges": null, "transition_levels": [{"charges": "+4/+3", "above_valence_band_eV": 4.63, "below_conduction_band_eV": 2.32}, {"charges": "+3/0", "above_valence_band_eV": null, "below_conduction_band_eV": null}]}, "structure": {"cell": {"a": 7.137, "b": 7.146, "c": 7.276, "alpha": 119.25, "beta": 119.16, "gamma": 90.33}, "sites": [["Hf", "1a", 0, 0, 0], ["Hf", "1a", 0.0167, 0.0165, 0.4999], ["Hf", "1a", 0.0326, 0.5323, 0.5653], ["Hf", "1a", 0.0493, 0.5493, 0.065], ["Hf", "1a", 0.4997, 0.4991, 0.0001], ["Hf", "1a", 0.5324, 0.0313, 0.5646], ["Hf", "1a", 0.5497, 0.0486, 0.0646], ["Zr", "1a", 0.5174, 0.5161, 0.5013], ["O", "1a", 0.0004, 0.8604, 0.6645], ["O", "1a", 0.1216, 0.3709, 0.7642], ["O", "1a", 0.1782, 0.928, 0.3012], ["O", "1a", 0.1861, 0.5481, 0.398], ["O", "1a", 0.3207, 0.1787, 0.1639], ["O", "1a", 0.3693, 0.7268, 0.8975], ["O", "1a", 0.389, 0.1384, 0.8005], ["O", "1a", 0.4096, 0.6602, 0.2634], ["O", "1a", 0.5011, 0.359, 0.6654], ["O", "1a", 0.6224, 0.8726, 0.7653], ["O", "1a", 0.6784, 0.4272, 0.2992], ["O", "1a", 0.6877, 0.0481, 0.3991], ["O", "1a", 0.8202, 0.6811, 0.1643], ["O", "1a", 0.8688, 0.2279, 0.8988], ["O", "1a", 0.8918, 0.6402, 0.802], ["O", "1a", 0.9104, 0.1598, 0.2646]], "relaxed_in": "r²SCAN", "starting_structure": "an ordered model of a disordered alloy, made by putting other elements into a structure from the Materials Project or the Crystallography Open Database and relaxing it with the learned potential PET-OMat"}, "ground_state": {"method": "r²SCAN", "program": "our DFT code", "energy_above_hull_meV_per_atom": 20, "magnetic_order": "none"}, "notes_on_the_results": {"notes": ["VASP then ran DD-RSH-CAM on five of the defect's structures and on the perfect cell, with the atoms held. Those are the states that were stable in r²SCAN or might become so, and the hybrid hasn't tested any other charge. The valence-band top is the perfect cell's highest level, moved by r²SCAN's step from its k-point to the true top, and the gap of 7.0 eV is DD-RSH-CAM's by our DFT code. These values leave out spin–orbit coupling, which narrows the ground state's gap by 0.04 eV. DD-RSH-CAM's share of exact exchange falls from 100% at short range to 21% at long range, which is the inverse of the crystal's electronic permittivity, and is half way between at 0.3 Å. Where a band edge is made of d levels whose shell isn't full, DD-RSH-CAM's gap can be far too wide: by 1 to 3 eV in the monoxides from MnO to NiO (Liu et al., 2020, J. Phys.: Condens. Matter 32, 015502). In our tests it is 0.7 eV too wide in TiO₂, whose shell is empty, and in LiCoO₂, whose cobalt has no moment, it is 6.5 eV where HSE06 gives 4.2.", "The study in r²SCAN has these doubts. The closed shell at a charge of +2 came out unstable beside a stable open one, from whose structure it wasn't started. So a lower form or spin of it may have been missed, and its energy and levels aren't settled. The hybrid ran only on its structures, so a level beside a charge of +2 isn't settled here either.", "As the Fermi level rises through the gap, the defect's charge seems to go from +4 to +3, then 0. (+4/+3) lies 4.63 eV above the valence-band top and 2.32 eV below the conduction-band bottom. (+3/0) isn't settled, and came out 5.13 eV above the valence-band top and 1.82 eV below the conduction-band bottom. It takes more than one electron at once (negative U), and there the charge +2 lies 0.34 eV higher and +1 lies 0.05 eV higher. No negative state was found to be stable in the gap.", "Counting from the valence-band top, the study from r²SCAN's energies, in HSE06's gap of 5.9 eV, has (+4/+3) at 3.91 eV; (+3/+1) at 4.26 eV; (+1/0) at 4.31 eV. That puts (+4/+3) 1.99 eV, (+3/+1) 1.64 eV and (+1/0) 1.59 eV below HSE06's conduction-band bottom. Not all of that study's levels are settled.", "At a charge of +4, it has 6 O at 1.99 to 2.08 Å, and one Hf atom has moved 0.9 Å away from it. At a charge of +3, with one unpaired electron and 84% of the atoms' spin on two Hf, it has 6 O at 2.00 to 2.08 Å, and one Hf atom has moved 0.8 Å away from it. At a charge of 0, it has 7 O at 2.13 to 2.36 Å, and one O atom has moved 0.7 Å away from it.", "Where Hf has a partly filled d or f shell, its levels are less sure, since its structures and spins are r²SCAN's, and a hybrid too can misplace such a shell. No run was made at a negative charge, since the search stops where PBEsol shows no level of the defect's own for more electrons, so such a state isn't ruled out."]}, "run_times": {"this_property": ["Our DFT code, r²SCAN DFPT permittivity and Born charges with their ground state (24 atoms, 48 k-points, 48-point k-mesh for the density and further k-points of its own for the field's response): 5 s on one H100 GPU.", "Our DFT code, RPA@r²SCAN dielectric matrix at one q-point with its ground state (24 atoms, 4 k-points, 1,117 empty bands, 150 eV screening cutoff): 52 s on 16 vCPUs (AMD EPYC).", "Our DFT code, DD-RSH-CAM single point (24 atoms, 3×3×3 k-mesh): 3.0 min on 16 vCPUs (AMD EPYC).", "Our DFT code, DD-RSH-CAM's screened stand-in single point with band energies (24 atoms, 3×3×3 k-mesh, bands at 3 k-points): 3.6 min on 16 vCPUs (Intel Xeon).", "Our DFT code, r²SCAN single point (24 atoms, 48 k-points): 9 s on 16 vCPUs (AMD EPYC).", "Our DFT code, HSE06 single point with band energies (24 atoms, 3×3×3 k-mesh, bands at 3 k-points): 2.9 min on 16 vCPUs (AMD EPYC).", "Our DFT code, r²SCAN single point with band energies (24 atoms, 4×4×4 k-mesh, bands at 4 k-points): 17 s on 16 vCPUs (AMD EPYC).", "Our DFT code, r²SCAN DFPT Γ-point phonons, permittivity and Born charges with their ground state (24 atoms, 48 k-points, 48-point k-mesh for the density and further k-points of its own for the field's response): 2.4 min on 16 vCPUs (AMD EPYC).", "pydefect, finite-size charge corrections, 17 runs: 2 to 3 s each on 4 vCPUs, summing to 36 s.", "Its runs, timed or not, include those on the perfect crystal, and the semilocal search for the defect's structures."]}}